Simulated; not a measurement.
{"formula": "SnS", "space_group": "Pnma", "property": "dielectric response", "method": {"name": "r²SCAN perturbation theory for the field, and r²SCAN+rVV10 finite displacements for the vibrations, at 0 K", "program": "dft", "known_error": "In our tests against measurements, in r²SCAN, electronic permittivities of main-group and closed-shell compounds were typically 4% too high (65 crystals), and static ones from 20 to 40 were 16% off (20, mostly measured at room temperature)."}, "notes": ["In our tests on crystals that have gaps under 1.5 eV and no Pb or Bi, the electronic permittivity was up to 40% off.", "The indices and the reflectance, at normal incidence, hold well below the gap and above the vibrations, and the polarisability is by Clausius and Mossotti's relation. A single permittivity is a mean over directions, and the single index and the reflectance follow from the mean electronic permittivity. The principal indices are listed lowest first, and the birefringence is their spread.", "Tensors have x along a and y in the plane of a and b, and a Born tensor is that of the atom at its site's listed position, with a row for each direction of the field.", "The listed frequencies are harmonic, at Γ and transverse, with each degenerate set given once. Stability away from Γ wasn't calculated.", "The values leave out spin–orbit coupling."], "caution": "The crystal's structure or ground state is in some doubt; see the notes after the results.", "values": {"static_permittivity": 27.6, "electronic_permittivity": 12.5, "ionic_permittivity": 15.2, "refractive_index": 3.53, "principal_refractive_indices": [3.378, 3.547, 3.658], "birefringence": 0.279, "reflectance_below_the_gap": 0.312, "electronic_polarisability_Å3_per_formula_unit": 9.29, "static_permittivity_tensor": [[27.3, 0, 0], [0, 32.7, 0], [0, 0, 22.9]], "electronic_permittivity_tensor": [[12.6, 0, 0], [0, 13.4, 0], [0, 0, 11.4]], "born_charges_e": [{"site": "Sn", "mean": 3.48, "tensor": [[3.63, 0, 0.17], [0, 3.73, 0], [-0.68, 0, 3.08]]}, {"site": "S", "mean": -3.48, "tensor": [[-3.63, 0, 0.78], [0, -3.73, 0], [0.67, 0, -3.08]]}], "infrared_active_frequencies_cm-1": [75, 98, 169, 192, 197, 229, 233], "permittivity_that_each_adds": [0.16, 1.11, 6.45, 4.41, 1.58, 1.13, 0.33], "other_optical_frequencies_cm-1": [42, 49, 58, 61, 71, 92, 95, 183, 204, 205, 216, 233, 238, 292], "highest_polar_longitudinal_frequency_cm-1": 287}, "measured": ["Measured: electronic permittivity 14 (single crystal, along c, 300 K, oscillator fit to polarised far-infrared reflectivity).", "Measured: electronic permittivity 19 (single crystal, along b, 300 K, oscillator fit to polarised far-infrared reflectivity).", "Measured on SnS (Pnma): refractive index 3.6 (single crystal, doped, infrared reflectivity).", "Measured: static permittivity 32 (orthorhombic, distorted NaCl)."], "structure": {"cell": {"a": 11.177, "b": 3.956, "c": 4.444}, "sites": [["Sn", "4c", 0.1186, 0.25, 0.1289], ["S", "4c", 0.3501, 0.25, 0.0154]], "relaxed_in": "r²SCAN+rVV10", "starting_structure": "a measured one from the Crystallography Open Database"}, "ground_state": {"method": "r²SCAN+rVV10", "program": "dft", "energy_above_hull_meV_per_atom": 0, "magnetic_order": "none"}, "notes_on_the_results": {"notes": ["Light that passes straight through the layers has indices of 3.378 and 3.658, which differ by 0.279.", "Of the 15.2 that the ions add to the mean permittivity, 6.45 comes from the vibration at 169 cm⁻¹ (kinetic energy 79% S and 21% Sn), 4.41 from that at 192 cm⁻¹ (79% S and 21% Sn) and 1.58 from that at 197 cm⁻¹ (72% S and 28% Sn). The lowest vibration that adds 0.1 or more is at 75 cm⁻¹ (89% Sn and 11% S), and adds 0.16. The polar vibrations' mean frequency, weighted by what each adds and taken over inverse squares, is 165 cm⁻¹.", "The lowest optical vibration's kinetic energy is 86% Sn and 14% S, and the highest one's 82% S and 18% Sn.", "The structure's symmetry forbids piezoelectricity.", "The remaining notes are on the crystal's structure and ground state.", "At its size, the gap in r²SCAN+rVV10 is typically 20 to 40% too narrow, by our tests, and can be under half the real one."]}, "run_times": {"this_property": ["r²SCAN+rVV10 finite-difference Γ-point phonons with their ground state (8 atoms, 120 k-points): 2.0 min on 16 vCPUs (Intel Xeon).", "r²SCAN DFPT permittivity and Born charges with their ground state (8 atoms, 120 k-points, 1,024-point k-mesh for the field's response in a reduced basis): 3.4 min on 16 vCPUs (AMD EPYC).", "Together these used 87 vCPU-minutes."]}}